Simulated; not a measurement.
{"formula": "CsRh3S5", "space_group": "C2/m", "property": "band gap", "method": {"name": "HSE06, without phonons or spin–orbit coupling, but for the values that name the coupling", "program": "dft", "known_error": "In our tests on 13 compounds of Ru, Rh or Os without moments, to which it gave under 2.3 eV, HSE06's gap was always wider than the measured one, by 0.35 eV on average."}, "notes": ["HSE06's band edges were sought on its k-mesh, at points where the ground state's bands lie at or near their edges, and where its own levels pointed to a narrower gap. So a place that symmetry doesn't fix is usually taken from those bands, and is only rough.", "Coordinates of k are in the reciprocal axes of the conventional cell."], "values": {"band_gap_eV": 1.07, "gap_type": "indirect", "valence_top_at": "near k = (0.26, 0.13, 0.41)", "conduction_bottom_at": "near k = (0, 0.38, 0.49)", "least_direct_gap_eV": 1.53, "least_direct_gap_at": "near k = (0.18, 0.29, −0.55)", "band_gap_with_spin_orbit_eV": 1.07}, "structure": {"cell": {"a": 19.404, "b": 3.573, "c": 12.285, "beta": 122.77}, "sites": [["Cs", "4i", 0.2464, 0, 0.3367], ["Rh", "2a", 0, 0, 0], ["Rh", "2c", 0, 0, 0.5], ["Rh", "4i", 0.3376, 0, 0.1121], ["Rh", "4i", 0.4853, 0, 0.7327], ["S", "4i", 0.0728, 0, 0.8926], ["S", "4i", 0.0837, 0, 0.4082], ["S", "4i", 0.2416, 0, 0.8904], ["S", "4i", 0.4236, 0, 0.8548], ["S", "4i", 0.4307, 0, 0.3522]], "relaxed_in": "r²SCAN", "starting_structure": "a guess, made by putting other elements into another crystal's structure, and relaxing or resizing it with learned potentials"}, "ground_state": {"method": "r²SCAN", "program": "dft", "energy_above_hull_meV_per_atom": 0, "band_gap_eV": 0.27, "magnetic_order": "none"}, "notes_on_the_results": {"notes": ["Spin–orbit coupling doesn't change the gap in r²SCAN on this structure, and so is taken not to change HSE06's."]}, "run_times": {"this_property": ["HSE06 single point with band energies (18 atoms, 48 k-points, bands at 8 k-points): 78 s on 16 vCPUs (Intel Xeon).", "r²SCAN+SOC single point with band energies (18 atoms, 48 k-points, with a search for the band edges over many further k-points): 59 s on 16 vCPUs (Intel Xeon).", "Together these used 37 vCPU-minutes.", "Of these, the runs added for a study of the band edges with spin–orbit coupling (methods run: r²SCAN+SOC) used 16 vCPU-minutes.", "A calculation may also rest on runs that weren't added for it."]}}